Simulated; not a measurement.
{"formula": "Y3RuAu2", "space_group": "P4/mmm", "property": "orbital make-up of the electronic states", "method": {"name": "r²SCAN, with Löwdin's projections of the states", "program": "our DFT code", "known_error": "In our tests on 61 crystals, our DFT code and VASP agreed within 0.05 eV on a centre and 1 point on a share nine times in ten, but another choice of orbitals often changes a share by 10 to 60% of itself, and typically moves a centre by 0.1 eV, or by 0.3 for an early metal's d and 0.7 for a metal's p."}, "notes": ["Our DFT code projects the states on free atoms' orbitals, made orthogonal by Löwdin's method, and our own script averages over energy, so counts and shares are approximate.", "A shell's centre is the mean energy of the middle 80% of its filled states, over all its element's atoms, and its marks are the means around their 10% and 90% points. Its count includes its share of the bonds, so a formally empty shell has one too.", "Energies are from the Fermi level, and states are counted down to −12 eV, or −17 for Y 4d. A shell may have gaps between its marks, so its centre is a mean and needn't be a level. Weight in a distant band can pull a mark far out, and the centre too.", "Densities of states are of both spins, and are converged to about 5%, except beside narrow peaks and in dips. Those at the Fermi level are averaged over about 0.1 eV, so beside a steep edge they take in its tail.", "The rest of the states lies in shells that aren't named, such as most elements' outer s, or in no orbital, as between the atoms. Most metals' empty p shells aren't projected on, so their neighbours' counts and shares take in part of that weight.", "The d shell of Y is wide enough to take in part of the neighbours' states, so its weight in the filled states and at the Fermi level can be too high.", "These states are calculated without spin–orbit coupling, which would split Au 5d."], "structure": {"cell": {"a": 3.492, "c": 10.752}, "sites": [["Y", "1a", 0, 0, 0], ["Y", "2g", 0, 0, 0.3466], ["Ru", "1d", 0.5, 0.5, 0.5], ["Au", "2h", 0.5, 0.5, 0.1722]], "relaxed_in": "r²SCAN", "starting_structure": "a calculated one from the Alexandria database"}, "values": {"filled_shells": {"Y 4d": {"electrons_per_atom": 2.1, "centre_eV": -2.39, "lower_mark_eV": -5.5, "upper_mark_eV": -0.4}, "Ru 4d": {"electrons_per_atom": 7.5, "centre_eV": -1.77, "lower_mark_eV": -2.7, "upper_mark_eV": -1.0}, "Au 5d": {"electrons_per_atom": 9.6, "centre_eV": -5.12, "lower_mark_eV": -5.7, "upper_mark_eV": -4.2}}, "states_at_the_fermi_level_per_eV_per_atom": 0.56, "mean_states_per_eV_per_atom_in_ranges_from_the_fermi_level": {"−1.5 to 0 eV": 0.69, "−0.3 to 0 eV": 0.54, "0 to 0.3 eV": 0.55, "0 to 1.5 eV": 0.7}, "shares_at_the_fermi_level_percent": {"Y 4d": 50, "Ru 4d": 11, "Au 5d": 5, "the rest": 33}, "states_at_the_fermi_level_per_eV_per_atom_of_its_element": {"Y 4d": 0.57, "Ru 4d": 0.38, "Au 5d": 0.087}}, "ground_state": {"method": "r²SCAN", "program": "our DFT code", "energy_above_hull_meV_per_atom": 19, "magnetic_order": "none"}, "notes_on_the_results": {"notes": ["Within 1.5 eV of the Fermi level the density of states, per eV and atom and averaged over about 0.1 eV, is highest (1.46) at the lower end of that range. Within 1.5 eV of the Fermi level it is lowest (0.46) at −0.65 eV."]}, "run_times": {"this_property": ["Our DFT code, r²SCAN single point with density of states (6 atoms, 400 k-points, 2,166-point k-mesh for the density of states): 33 s on 4 vCPUs (AMD EPYC)."]}}